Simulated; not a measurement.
{"formula": "Ba5As9", "space_group": "Fdd2", "property": "band gap", "method": {"name": "HSE06, without phonons or spin–orbit coupling", "program": "dft", "known_error": "In our tests HSE06 closed several narrow gaps, of up to 0.3 eV, and an optical one of 0.75 eV. A zero can also be false where the real crystal has a lower symmetry."}, "structure": {"cell": {"a": 16.447, "b": 19.548, "c": 10.535}, "sites": [["Ba", "8a", 0, 0, 0], ["Ba", "16b", 0.0152, 0.1078, 0.3683], ["Ba", "16b", 0.0152, 0.1874, 0.775], ["As", "8a", 0, 0, 0.6101], ["As", "16b", 0.043, 0.3301, 0.5999], ["As", "16b", 0.1025, 0.1721, 0.0658], ["As", "16b", 0.1092, 0.237, 0.4913], ["As", "16b", 0.117, 0.0353, 0.7356]], "relaxed_in": "r²SCAN+rVV10", "starting_structure": "a guess, made by putting other elements into another crystal's structure, and relaxing or resizing it with learned potentials"}, "values": {"band_gap_eV": 0.0}, "ground_state": {"method": "r²SCAN+rVV10", "program": "dft", "energy_above_hull_meV_per_atom": 15, "band_gap_eV": 0.0, "magnetic_order": "none"}, "run_times": {"this_property": ["HSE06 single point with band energies (28 atoms, 2×2×2 k-mesh, bands at 2 k-points): 34 s on 32 vCPUs (AMD EPYC)."]}}